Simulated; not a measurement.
{"property": "core-level binding energies and their shifts (XPS)", "surface": "Ru(0001), with a quarter layer of O in hcp hollows (2×2)", "species": "AlH3(NMe3) (trihydrido(trimethylamine)aluminium), after a reaction on the surface. It is split into C3H11AlN (bonded to the surface's O and Ru) and H (bonded to the surface's Ru). Within the adsorbate 1 Al–H bond opened. Within the slab 2 Ru–O bonds opened.", "structure_from": "r²SCAN+rVV10 in our DFT code relaxed it, after a search with a learned potential. That search was for the whole adsorbate and met this product on the way, so other products may lie lower, and the barrier to it wasn't calculated. In that functional it lies at -4.21 eV from the clean slab and the free adsorbate.", "series": ["Core levels of the products of the adsorption of compounds of Al on Ru(0001), with a quarter layer of O in hcp hollows (2×2), changing the ligands", "Core levels of the products of the adsorption of AlH3(NMe3) on the metals, nitrides and oxides that meet in selective deposition, changing the surface", "Core levels of the products of the adsorption of AlH3(NMe3) on Ru(0001), changing how the surface is ended"], "slab": "The slab was cut from the bulk crystal, with 4 atomic layers. The lowest 2 are held at the bulk's places. Here its cell has 64 Ru, 4 O, Al, 12 H, 3 C and N in all, on 1.01 nm², which makes 0.99 of the added species per nm².", "definition": "A binding energy is the energy that takes one electron out of that atom's core shell, with the other electrons relaxed and the nuclei held, as in the main line of an X-ray photoelectron spectrum (XPS). It counts from the Fermi level. For a shift from a gas, the clean face's work function is added. A shift is this line less the other, so that a positive one is a higher binding energy. Its initial-state part is the change in the depth of the shell's Kohn–Sham level without a hole, and its final-state part is the rest, which is negative where the hole is better screened. Satellites, multiplets and vibrations are left out.", "method": "Plane-wave PAW DFT in VASP 6.6.1, in r²SCAN, RPBE and PBEsol, all on that one structure, with a cutoff of 450 eV, real-space projectors, Gaussian smearing of 0.15 eV, a shifted 3×3 mesh, and the Coulomb kernel cut off across the vacuum. The PAW files are Ru, O, Al_GW, H, C and N_GW. Each energy is the difference of two self-consistent total energies, with and without the hole (ΔSCF). The hole is spherical and has no spin, and the rest of the core is frozen. The runs have no spin. The electron goes to the Fermi level. Our own classical correction, for a charge and its mirror image with the calculated dipole, takes out the repulsion of the hole's periodic images. Charges are Bader's, from critic2, and count the hole's own. They're only a rough guide to a shift, since a hole makes its atom's basin swell, and the border between two atoms of one element moves easily. So a species' gain of Bader electrons overstates what the hole draws from the slab, most of all where its atom is bonded to the surface. A bond here is a distance within about 0.4 Å of the sum of two covalent radii. For H that is 0.3 Å, but one of the species' that bridges to the surface stays bonded until it's about a fifth further off than in the free molecule.", "scale": "The calculation gives only differences, so each functional is made to match one measured line of each element, which no shift depends on: Al 2p3/2 at 72.7 eV from the Fermi level in aluminium (as given by Preobrajenski et al., 2021); N 1s at 405.52 eV in NH3 gas (as given by Jana and Herbert, 2023); C 1s at 290.84 eV in CH4 gas (as given by Wang and Chong, 2025); Ru 3d5/2 at 280 eV from the Fermi level in ruthenium (as given by the X-Ray Data Booklet); O 1s at 539.9 eV in H2O gas (as given by Ozaki et al., 2016).", "known_errors": "Our lab check was on faces of metals, clean and with atoms or small molecules. r²SCAN missed 19 measured shifts of the substrate's own top atoms by 0.07 eV on average, or 20% of their mean size (RPBE by 0.06 eV and PBEsol by 0.06 eV), and by 0.1 at most, and had the right sign in 15 of the 15 of 0.2 eV or more. It missed 34 binding energies by 0.20 eV on average, or 0.05% (RPBE by 0.26 eV and PBEsol by 0.27 eV), and by 0.7 at most. In a change of those from one species or surface to another it missed by 0.29 eV, or 23% of the changes' mean size. That met our own marks. It had no case like this one, with such a species on this sort of substrate, so these values' errors may be larger. The scale of Al is set in a metallic crystal, and carries over to other materials less well. On such scales r²SCAN's binding energies of gases were off from measurements by -0.1 to +0.1 eV for Sn, -1.2 to -0.3 eV for Ti, -1.1 to -0.3 eV for Cr, +0.3 to +0.4 eV for Fe and +0.2 to +0.9 eV for Co (at most 0.3%), and no other element was tested. A distance between such a line and another element's has that error too, and shifts between like compounds should be surer. On the molecules by which we chose the PAW files, r²SCAN's shifts differed on average from those of all-electron PySCF, whose whole core relaxes, by 0.15 eV for Al (6%; 6 molecules; 0.09 eV in the final-state part alone), 0.04 eV for N (1%; 8 molecules; 0.02 eV in the final-state part alone), 0.05 eV for C (1%; 10 molecules; 0.03 eV in the final-state part alone), 0.34 eV for Ru (5%; 3 molecules; 0.07 eV in the final-state part alone) and 0.03 eV for O (2%; 8 molecules; 0.05 eV in the final-state part alone). In tests on Al, Cu or Ru, a line moved by 0.02 eV on average and 0.07 at most with the holes twice as far apart, at the same coverage (6 holes, in PBEsol); by 0.01 eV on average and 0.02 at most with a finer k-mesh (6 holes, in PBEsol); by 0.04 eV on average and 0.14 at most with a cutoff of 600 eV and exact projectors (6 holes, in r²SCAN). At the top of a tall species the holes' distance moved one by 0.11 eV. No thicker slab of a metal was tested. No shift of a surface species from a free molecule was checked against measurements, and such a one also has the error of the face's vacuum level. The lines are for this coverage, and include the field of the species in the other cells. In three PBEsol tests outside metals, a quarter of the coverage moved a line by 0.14 to 0.37 eV, or 14 to 27% of the species' change to the vacuum level. A line also depends on its structure: bonds 0.02 Å shorter moved one molecule's Hf 4f by 0.22 eV.", "substrate": {"about": "Its own lines are of a hole in a supercell of 96 atoms of the bulk crystal, at the slab's calculated lattice. The scales' crystals have lattices of their own, so even a pure metal's line can differ a little from the one that sets its scale.", "binding_energy_eV": {"Ru 3d5/2": {"r²SCAN": 279.99, "RPBE": 280.0, "PBEsol": 279.99}}, "clean_face's_work_function_eV": {"r²SCAN": 5.21, "RPBE": 5.02, "PBEsol": 5.3}, "work_function_with_the_species_in_r²SCAN_eV": 3.23}, "lines": [{"line": "Al 2p3/2", "atom": "Al1", "which_is": "Al in C3H11AlN, bonded to 2 H and N, and to O and 2 Ru of the surface", "atoms_like_it_with_itself": 1, "bond_lengths_ang": {"H": [1.83, 1.85], "N": [1.98], "surface O": [1.72], "surface Ru": [2.5, 2.53]}, "height_over_the_clean_face's_outermost_heavy_atom_ang": 0.8, "binding_energy_eV": {"r²SCAN": 72.95, "RPBE": 72.99, "PBEsol": 72.87}, "shifts": [{"from": "free AlH3(NMe3)'s Al bonded to 3 H and N", "eV": {"r²SCAN": -0.32, "RPBE": -0.44, "PBEsol": -0.26}, "initial-state_part_in_r²SCAN_eV": 2.38, "final-state_part_in_r²SCAN_eV": -2.7}], "in_r²SCAN": {"bader_charge_without_and_with_the_hole_e": [2.31, 1.97], "species'_gain_of_bader_electrons_with_the_hole": 1.09, "correction_for_the_hole's_images_already_included_eV": -0.01}}, {"line": "N 1s", "atom": "N2", "which_is": "N in C3H11AlN, bonded to 3 C and Al", "atoms_like_it_with_itself": 1, "bond_lengths_ang": {"C": [1.48, 1.48, 1.48], "Al": [1.98]}, "height_over_the_clean_face's_outermost_heavy_atom_ang": 2.7, "doubt": "With a hole in every cell the work function is under 2 eV, so the species probably draws too many electrons. In one such test, putting the holes twice as far apart cut those by 30%, and the line by 0.11 eV.", "binding_energy_eV": {"r²SCAN": 401.66, "RPBE": 401.78, "PBEsol": 401.73}, "shifts": [{"from": "free AlH3(NMe3)'s N bonded to 3 C and Al", "eV": {"r²SCAN": 0.31, "RPBE": 0.28, "PBEsol": 0.33}, "initial-state_part_in_r²SCAN_eV": 1.84, "final-state_part_in_r²SCAN_eV": -1.53}], "in_r²SCAN": {"bader_charge_without_and_with_the_hole_e": [-1.28, -1.21], "species'_gain_of_bader_electrons_with_the_hole": 0.49, "correction_for_the_hole's_images_already_included_eV": -0.23}}, {"line": "C 1s", "atom": "C3", "which_is": "C in C3H11AlN, bonded to 3 H and N", "atoms_like_it_with_itself": 3, "bond_lengths_ang": {"H": [1.09, 1.09, 1.09], "N": [1.48]}, "height_over_the_clean_face's_outermost_heavy_atom_ang": 3.3, "doubt": "With a hole in every cell the work function is under 2 eV, so the species probably draws too many electrons. In one such test, putting the holes twice as far apart cut those by 30%, and the line by 0.11 eV.", "binding_energy_eV": {"r²SCAN": 287.27, "RPBE": 287.21, "PBEsol": 287.11}, "shifts": [{"from": "free AlH3(NMe3)'s C bonded to 3 H and N", "eV": {"r²SCAN": 0.34, "RPBE": 0.17, "PBEsol": 0.31}, "initial-state_part_in_r²SCAN_eV": 1.62, "final-state_part_in_r²SCAN_eV": -1.28}], "in_r²SCAN": {"bader_charge_without_and_with_the_hole_e": [0.25, -0.82], "species'_gain_of_bader_electrons_with_the_hole": 0.58, "range_of_the_like_atoms'_initial-state_shifts_from_this_one_eV": [-0.15, 0.03], "correction_for_the_hole's_images_already_included_eV": -0.1}}, {"line": "Ru 3d5/2", "atom": "Ru4", "which_is": "surface Ru bonded to H and 9 Ru, and to Al of the species", "atoms_like_it_with_itself": 2, "bond_lengths_ang": {"H": [1.69], "Ru": "2.58 to 2.76", "species Al": [2.53]}, "height_over_the_clean_face's_outermost_heavy_atom_ang": -1.2, "binding_energy_eV": {"r²SCAN": 279.71, "RPBE": 279.73, "PBEsol": 279.71}, "shifts": [{"from": "the substrate's own line", "eV": {"r²SCAN": -0.28, "RPBE": -0.27, "PBEsol": -0.28}, "initial-state_part_in_r²SCAN_eV": -0.36, "final-state_part_in_r²SCAN_eV": 0.08}], "in_r²SCAN": {"bader_charge_without_and_with_the_hole_e": [-0.16, -0.43], "range_of_the_like_atoms'_initial-state_shifts_from_this_one_eV": [0.0, 0.14], "correction_for_the_hole's_images_already_included_eV": 0.0}}, {"line": "O 1s", "atom": "O5", "which_is": "surface O bonded to Ru, and to Al of the species", "atoms_like_it_with_itself": 1, "bond_lengths_ang": {"Ru": [2.02], "species Al": [1.72]}, "height_over_the_clean_face's_outermost_heavy_atom_ang": 0.8, "binding_energy_eV": {"r²SCAN": 528.55, "RPBE": 528.63, "PBEsol": 528.8}, "in_r²SCAN": {"bader_charge_without_and_with_the_hole_e": [-1.27, -0.84], "correction_for_the_hole's_images_already_included_eV": -0.01}}, {"line": "Ru 3d5/2", "atom": "Ru6", "which_is": "surface Ru bonded to H and 9 Ru", "atoms_like_it_with_itself": 1, "bond_lengths_ang": {"H": [1.87], "Ru": "2.56 to 2.72"}, "height_over_the_clean_face's_outermost_heavy_atom_ang": -1.2, "binding_energy_eV": {"r²SCAN": 279.49, "RPBE": 279.51, "PBEsol": 279.52}, "shifts": [{"from": "the substrate's own line", "eV": {"r²SCAN": -0.51, "RPBE": -0.48, "PBEsol": -0.47}, "initial-state_part_in_r²SCAN_eV": -0.44, "final-state_part_in_r²SCAN_eV": -0.07}], "in_r²SCAN": {"bader_charge_without_and_with_the_hole_e": [0.04, -0.26], "correction_for_the_hole's_images_already_included_eV": 0.0}}, {"line": "Ru 3d5/2", "atom": "Ru7", "which_is": "surface Ru bonded to H, O and 9 Ru", "atoms_like_it_with_itself": 2, "bond_lengths_ang": {"H": [1.89], "O": [2.01], "Ru": "2.59 to 2.82"}, "height_over_the_clean_face's_outermost_heavy_atom_ang": -1.1, "binding_energy_eV": {"r²SCAN": 279.98, "RPBE": 279.97, "PBEsol": 279.97}, "shifts": [{"from": "the substrate's own line", "eV": {"r²SCAN": -0.02, "RPBE": -0.03, "PBEsol": -0.03}, "initial-state_part_in_r²SCAN_eV": 0.07, "final-state_part_in_r²SCAN_eV": -0.09}], "in_r²SCAN": {"bader_charge_without_and_with_the_hole_e": [0.31, -0.01], "correction_for_the_hole's_images_already_included_eV": 0.0}}], "agreement_of_the_functionals": {"shifts_whose_sign_they_agree_on": 5, "shifts_whose_sign_they_disagree_on": 0, "other_shifts_within_0.1_eV_of_zero_in_one_or_more": 1, "their_mean_span": "0.08 eV, or 26% of the shifts' mean size"}, "clean_face's_top_atoms'_binding_energies_in_r²SCAN_eV": ["O bonded to 3 Ru, 0.0 Å deep: 530.12", "Ru bonded to O and 9 Ru, 1.1 Å deep: 280.10", "Ru bonded to 9 Ru, 1.2 Å deep: 279.49", "Ru bonded to 12 Ru, 3.2 Å deep: 280.20"], "structure": {"about": "In Å, with z along the outward normal. The atoms with lines are numbered, and the rest of the species and the slab's nearest atoms follow.", "cell_ang": [[10.788, 0.0, 0.0], [-5.394, 9.343, 0.0], [0.0, 0.0, 22.0]], "atoms": ["Al1 0.00 0.00 0.00", "N2 -0.05 0.66 1.86", "C3 -1.30 0.15 2.47", "Ru4 -1.39 0.70 -1.99", "O5 0.04 -1.72 0.04", "Ru6 -4.10 -3.99 -2.01", "Ru7 -1.38 -3.93 -1.92", "H 1.69 0.70 -0.29", "H -1.63 0.76 -0.32", "C -0.01 2.14 1.92", "C 1.12 0.08 2.57", "H 0.91 2.49 1.46", "H -0.85 2.54 1.36", "H -0.06 2.47 2.96", "H 2.03 0.46 2.12", "H 1.09 0.37 3.63", "H 1.09 -1.00 2.48", "H -1.34 0.43 3.53", "H -2.15 0.58 1.95", "H -1.33 -0.93 2.37", "Ru 1.37 0.74 -1.95", "H -2.80 -3.24 -0.89", "O -1.34 -5.59 -0.78", "Ru -0.04 -1.70 -1.98", "O -6.77 -5.52 -0.78", "Ru -5.45 -3.18 -4.03", "Ru -4.07 -5.57 -4.03", "Ru -2.70 -3.18 -4.02", "Ru -2.74 1.49 -4.04", "Ru -0.01 1.50 -4.06", "Ru -1.37 -0.88 -4.05", "Ru -2.68 -1.67 -1.92", "Ru -0.05 -3.21 -4.06", "Ru -5.34 -6.32 -1.94", "Ru -6.77 -3.88 -1.93", "Ru -1.38 -5.53 -4.07", "Ru -2.79 -6.33 -1.95", "Ru -2.80 2.99 -1.93", "Ru -4.08 0.79 -1.94", "Ru 1.32 -3.94 -2.03", "Ru -5.51 -1.68 -1.94", "Ru 0.06 -6.36 -1.94", "Ru 4.00 0.67 -2.03", "O -4.12 -0.82 -0.79"]}, "run_times": ["the ground state of a slab in VASP, in PBEsol and then RPBE and then r²SCAN (85 atoms): 2,028 s on 16 vCPUs (Intel Xeon).", "a core hole of a slab in VASP, in PBEsol and then RPBE and then r²SCAN, 7 runs (85 atoms): 1,097 to 2,402 s each on 16 vCPUs (AMD EPYC, Intel Xeon)."]}